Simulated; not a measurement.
{"formula": "FeNi3", "space_group": "Pmmn", "property": "vacancy", "of": {"defect": "Ni vacancy", "site": ["Ni", "2b", 0.25, 0.75, 0.1732], "charge": 0}, "method": {"name": "r²SCAN supercell, relaxed in a fixed cell", "program": "dft", "known_error": "In 25 pure metals the vacancy's energy was 0.3 eV from the measured one on average and up to 1.1 eV off; no alloy or metallic compound was checked, and of magnetic compounds only two oxides, whose O vacancies were 0.3 and 0.9 eV too high."}, "notes": ["It is in a ferromagnetic supercell of 64 atoms that repeats every 9.5 Å.", "In the compound the chemical potential of Ni is at most its element's, and wherever it is lower, the vacancy costs less by as much.", "An element's sites are numbered in the order in which the structure lists them.", "The remaining notes are on the crystal's structure and ground state.", "r²SCAN puts the magnetic metals Cr, Fe and Co too low in energy beside many of their compounds, so one that has been made can seem unstable, most of all where that element is among its competing phases.", "r²SCAN can give a metal moments that are too large, or that the real one lacks, and can choose the wrong order."], "structure": {"origin_choice": 2, "cell": {"a": 4.033, "b": 4.986, "c": 4.31}, "sites": [["Fe", "2a", 0.25, 0.25, 0.1676], ["Ni", "2b", 0.25, 0.75, 0.1732], ["Ni", "4e", 0.25, 0.0033, 0.668]], "relaxed_in": "r²SCAN", "starting_structure": "a calculated one from the Alexandria database"}, "values": {"formation_energy_with_its_atom_put_in_its_element_eV": 1.54, "the_same_with_no_atom_moved_eV": 1.61, "element_as": "ferromagnetic fcc Ni (space group Fm-3m)", "change_of_net_moment_muB": -1.0}, "ground_state": {"method": "r²SCAN", "program": "dft", "energy_above_hull_meV_per_atom": 37, "magnetic_order": "ferromagnetic"}, "notes_on_the_results": {"notes": ["Of the sites that DFT relaxed, the cheapest is Ni1.", "Relaxing moves the nearest atoms: 8 Ni by under 0.01 Å on average; 4 Fe by 0.07 Å inwards.", "A learned potential (PET-OMat) gave DFT its first guesses, and found no other low minimum by pushing the atoms around this vacancy. Also relaxed: Ni2, 0.22 eV higher (its largest move is Fe's 0.07 Å). That comparison is only on the relaxation's coarser k-points.", "The remaining notes are on the crystal's structure and ground state.", "The crystal lies 37 meV per atom above another structure of this formula, a measured one (COD 9013941) in space group Pm-3m."]}, "run_times": {"this_property": ["The learned potential PET-OMat, relaxations of a supercell with a vacancy (63 atoms, 2 defect positions): 27 s on 16 vCPUs (Intel Xeon).", "r²SCAN relaxation in a fixed cell, 3 runs (3×3×3 k-mesh, spin-polarised, 4 steps): from 1.9 min (64 atoms) to 4.6 min (63 atoms) on 16 vCPUs (Intel Xeon), summing to 8.4 min.", "r²SCAN single point, 4 runs (spin-polarised): from 32 s (8 atoms, 1,728 k-points) to 9.0 min (63 atoms, 6×6×6 k-mesh) on 16 vCPUs (Intel Xeon), summing to 14 min.", "r²SCAN single point (8 atoms, 216 k-points, spin-polarised): 30 s on 4 vCPUs (Intel Xeon).", "Together these used 6.2 vCPU-hours.", "Its runs, timed or not, include those on the perfect crystal, but not any shared ones behind its element's energy."]}}